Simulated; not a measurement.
{"formula": "Ca3PdBi3", "space_group": "C2/m", "property": "orbital make-up of the electronic states", "method": {"name": "r²SCAN+rVV10, with Löwdin's projections of the states", "program": "our DFT code", "known_error": "In our tests on 61 crystals, our DFT code and VASP agreed within 0.05 eV on a centre and 1 point on a share nine times in ten, but another choice of orbitals often changes a share by 10 to 60% of itself, and typically moves a centre by 0.1 eV, or by 0.3 for an early metal's d and 0.7 for a metal's p."}, "notes": ["Our DFT code projects the states on free atoms' orbitals, made orthogonal by Löwdin's method, and our own script averages over energy, so counts and shares are approximate.", "A shell's centre is the mean energy of the middle 80% of its filled states, over all its element's atoms, and its marks are the means around their 10% and 90% points. Its count includes its share of the bonds, so a formally empty shell has one too.", "Energies are from the Fermi level, and states are counted down to −12 eV, or −17 for Bi 6s and Bi 6p. A shell may have gaps between its marks, so its centre is a mean and needn't be a level. Weight in a distant band can pull a mark far out, and the centre too.", "Densities of states are of both spins, and are converged to about 5%, except beside narrow peaks and in dips. Those at the Fermi level are averaged over about 0.1 eV, so beside a steep edge they take in its tail.", "The rest of the states lies in shells that aren't named, such as most elements' outer s, or in no orbital, as between the atoms. Most metals' empty p shells aren't projected on, so their neighbours' counts and shares take in part of that weight.", "The empty d shell of Ca is projected on for the shares, and not for the counts.", "The d shell of Ca is wide enough to take in part of the neighbours' states, so its weight at the Fermi level can be too high.", "These states are calculated without spin–orbit coupling, which would split Bi 6p."], "values": {"filled_shells": {"Pd 4d": {"electrons_per_atom": 9.5, "centre_eV": -2.9, "lower_mark_eV": -3.9, "upper_mark_eV": -1.5}, "Bi 6s": {"electrons_per_atom": 1.8, "centre_eV": -10.94, "lower_mark_eV": -11.7, "upper_mark_eV": -8.0}, "Bi 6p": {"electrons_per_atom": 4.2, "centre_eV": -2.41, "lower_mark_eV": -4.2, "upper_mark_eV": -0.6}}, "states_at_the_fermi_level_per_eV_per_atom": 0.37, "mean_states_per_eV_per_atom_in_ranges_from_the_fermi_level": {"−1.5 to 0 eV": 0.52, "−0.3 to 0 eV": 0.39, "0 to 0.3 eV": 0.32, "0 to 1.5 eV": 0.35}, "shares_at_the_fermi_level_percent": {"Bi 6p": 55, "Ca 3d": 25, "Pd 4d": 11, "Bi 6s": 3, "the rest": 6}, "states_at_the_fermi_level_per_eV_per_atom_of_its_element": {"Ca 3d": 0.21, "Pd 4d": 0.29, "Bi 6s": 0.023, "Bi 6p": 0.47}}, "structure": {"cell": {"a": 11.872, "b": 4.543, "c": 15.258, "beta": 104.34}, "sites": [["Ca", "4i", 0.0478, 0, 0.3934], ["Ca", "4i", 0.0682, 0, 0.9127], ["Ca", "4i", 0.2484, 0, 0.2315], ["Pd", "4i", 0.2719, 0, 0.6131], ["Bi", "4i", 0.3404, 0, 0.9254], ["Bi", "4i", 0.3554, 0, 0.4467], ["Bi", "4i", 0.4647, 0, 0.7598]], "relaxed_in": "r²SCAN+rVV10", "starting_structure": "a calculated one from the Alexandria database"}, "ground_state": {"method": "r²SCAN+rVV10", "program": "our DFT code", "energy_above_hull_meV_per_atom": 63, "magnetic_order": "none"}, "notes_on_the_results": {"notes": ["Within 1.5 eV of the Fermi level the density of states, per eV and atom and averaged over about 0.1 eV, is highest (0.76) at the lower end of that range. Within 1.5 eV of the Fermi level it is lowest (0.27) at +0.30 eV."]}, "run_times": {"this_property": ["Our DFT code, r²SCAN+rVV10 single point with density of states, 2 runs (14 atoms, 9×9×9 k-mesh, 16×16×16 k-mesh for the density of states): 3.1 to 7.6 min each on 16 vCPUs.", "Of these, the runs added for the analysis of the shells (methods run: r²SCAN+rVV10) used 50 vCPU-minutes.", "Of these, the runs added for the analysis of the Fermi level (methods run: r²SCAN+rVV10) used 2.0 vCPU-hours.", "A calculation may also rest on runs that weren't added for it."]}}